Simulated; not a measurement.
{"formula": "W3Ge", "space_group": "Pm-3n", "property": "optical response and colour of a metal", "method": {"name": "r²SCAN", "program": "dft", "known_error": "In our tests on 21 metals, its reflectance near 633 nm missed the measured one by 4 percentage points in the median, but by 19 to 28 in copper, TiN and AuAl₂, and in an earlier test by 38 in VN."}, "notes": ["The spectrum is that of independent particles, without local fields or spin–orbit coupling. The free electrons' damping isn't calculated, but taken as 0.1 eV. The transitions between bands are smeared by 0.1 eV, and their lifetimes, which would smooth peaks and dips, are left out.", "A reflectance is a flat surface's at normal incidence, and the colour is that of its mirror reflection in daylight. They and ε are means over polarisations. The film is free-standing and has that mean ε, and the sunlight is AM1.5G. The sphere is far smaller than the wavelength, and a value for a range is a mean over photon energy.", "The lowest plasmon is taken as the first energy at which ε₁ rises through zero with an ε₂ under 2, or under 5 if that zero is sharp. The strongest peak of energy loss can lie far higher. Over 8 eV ε₁ often grazes zero, so the plasmon can be many eV wide, and another zero could have counted. Its energy hasn't been tested against measurement."], "structure": {"cell": {"a": 4.963}, "sites": [["W", "6c", 0.25, 0, 0.5], ["Ge", "2a", 0, 0, 0]], "relaxed_in": "r²SCAN", "starting_structure": "a calculated one from the Alexandria database"}, "values": {"unscreened_plasma_energy_of_free_electrons_eV": 5.95, "lowest_plasmon_eV": 22.98, "interband_onset_eV": null, "reflectance_percent": {"450 nm": 55, "550 nm": 56, "633 nm": 52, "650 nm": 51}, "permittivity_at_633_nm": {"ε1": 18, "ε2": 25}, "interband_ε2": {"0.5 eV": 70, "0.75 eV": 35, "1 eV": 32, "1.25 eV": 20, "1.5 eV": 14, "2 eV": 26, "3 eV": 27, "5 eV": 15}, "colour_CIELAB": {"L*": 79, "a*": -3, "b*": 0, "C*": 3}, "sunlight_absorbed_by_an_opaque_piece_percent": 41, "daylight_through_a_10_nm_film_percent": 14, "absorption_of_a_small_sphere_in_water_um2_per_um3": {"400 to 700 nm": 7.7, "700 to 1350 nm": 5.9}, "mean_interband_ε2_from_800_to_2500_nm": 31}, "ground_state": {"method": "r²SCAN", "program": "dft", "energy_above_hull_meV_per_atom": 176, "magnetic_order": "none"}, "notes_on_the_results": {"notes": ["The mean ε₁ first rises through zero at 1.48 eV, but with an ε₂ of 15 that is too damped to count as a plasmon. The lowest zero that is sharp, or has little loss, is the plasmon at 22.98 eV.", "Up to 8 eV, the mean ε₂ of the transitions between bands has a local peak of 32 at 2.4 eV. It is already over 1 at 0.3 eV, the lowest energy that is looked at, so no onset is given. A clear window, in which it stays under 1 just above the plasmon, is looked for only where the plasmon lies under 5 eV.", "Between 0.5 and 5 eV, a small sphere of it in water absorbs with its most prominent peak at 1.49 eV, where its cross-section for each volume is 9.8 μm² per μm³ and ε is 0.76 + 15i. By 5 eV that cross-section has risen further, to 35. The sphere's plasmon needs ε₁ near −3.5 and a small ε₂."]}, "run_times": {"this_property": ["r²SCAN single point with independent-particle optics (8 atoms, 500 k-points, 127 bands, k·p interpolation between the k-points): 29 s on 4 vCPUs (AMD EPYC)."]}}